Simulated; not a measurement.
{"formula": "Sn3GeSe4", "space_group": "Pmn2_1", "property": "effective masses", "method": {"name": "r²SCAN+rVV10 without spin–orbit coupling or phonons, as the bare bands' conductivity masses, averaged over each edge's carriers at 300 K", "program": "The DFT code and BoltzTraP2 26.3.1", "known_error": "In our tests against HSE06 with spin–orbit coupling, r²SCAN's mean masses were 8% off for the electrons of 12 semiconductors and 13% off for the holes of nine, which were mostly too light."}, "notes": ["A carrier's mass is the harmonic mean over directions.", "The distance to the next band is the least at one k-point, among the states within 0.1 eV of the edge.", "Spin–orbit coupling on its heavy atoms can change the masses markedly.", "Coordinates of k are in the reciprocal axes of the conventional cell.", "The remaining notes are on the crystal's structure and ground state.", "The ground state's two gaps alone don't show whether spin–orbit coupling has inverted the bands.", "With spin–orbit coupling a gap in r²SCAN+rVV10 is usually too narrow, unless the bands are inverted, so it needn't be nearer the real one than the gap without."], "caution": "The crystal's structure or ground state is in some doubt; see the notes after the results.", "values": {"electron_mass_mₑ": 0.29, "electron_masses_by_direction_mₑ": {"along c": 0.22, "along a": 0.29, "along b": 0.43}, "electron_density_of_states_mass_mₑ": 1.1, "effective_density_of_conduction_states_at_300_K_per_cm3": 3e+19, "conduction_bottom_at": "near k = (0.19, 0.5, 0.47)", "distance_to_the_next_conduction_band_eV": 0.0, "hole_mass_mₑ": 0.18, "hole_masses_by_direction_mₑ": {"along c": 0.14, "along b": 0.18, "along a": 0.23}, "hole_density_of_states_mass_mₑ": 0.45, "effective_density_of_valence_states_at_300_K_per_cm3": 7.5e+18, "valence_top_at": "near k = (0.19, 0.5, 0.47)", "distance_to_the_next_valence_band_eV": 0.0}, "structure": {"cell": {"a": 11.83, "b": 5.971, "c": 5.974}, "sites": [["Sn", "2a", 0, 0.2412, 0], ["Sn", "4b", 0.2498, 0.7526, 0.0022], ["Ge", "2a", 0, 0.7867, 0.4833], ["Se", "2a", 0, 0.2181, 0.5234], ["Se", "2a", 0, 0.7676, 0.0514], ["Se", "4b", 0.2446, 0.7547, 0.5251]], "relaxed_in": "r²SCAN+rVV10", "starting_structure": "a calculated one from the Alexandria database"}, "ground_state": {"method": "r²SCAN+rVV10", "program": "dft", "energy_above_hull_meV_per_atom": 55, "magnetic_order": "none"}, "notes_on_the_results": {"notes": ["The remaining notes are on the crystal's structure and ground state.", "Another structure of this formula, one from OQMD in space group Pm, lies 41 meV per atom below the crystal.", "In r²SCAN+rVV10, a gap as narrow as this crystal's is often half the real one, or less."]}, "run_times": {"this_property": ["r²SCAN+rVV10 single point with band energies, 6 runs (16 atoms, 64 k-points): from 13 s (bands at 36 k-points) to 68 s (bands at 247 k-points) on 16 vCPUs (AMD EPYC), summing to 5.0 min.", "r²SCAN+rVV10 single point with band energies (16 atoms, 64 k-points, bands at 2 k-points): 54 s on 4 vCPUs (Intel Xeon).", "BoltzTraP2, band interpolation and Boltzmann transport (16 atoms, 10 bands, 665 irreducible k-points): 15 s on 4 vCPUs (AMD EPYC).", "Together these used 85 vCPU-minutes."]}}